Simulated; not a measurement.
{"formula": "Cs2Mg2Te2Se", "space_group": "C2/m", "property": "orbital make-up of the electronic states", "method": {"name": "r²SCAN+rVV10, with Löwdin's projections of the states", "program": "our DFT code", "known_error": "In our tests on 61 crystals, our DFT code and VASP agreed within 0.05 eV on a centre and 1 point on a share nine times in ten, but another choice of orbitals often changes a share by 10 to 60% of itself, and typically moves a centre by 0.1 eV, or by 0.3 for an early metal's d and 0.7 for a metal's p."}, "notes": ["Our DFT code projects the states on free atoms' orbitals, made orthogonal by Löwdin's method, and our own script averages over energy, so counts and shares are approximate.", "A shell's centre is the mean energy of the middle 80% of its filled states, over all its element's atoms, and its marks are the means around their 10% and 90% points. Its count includes its share of the bonds, so a formally empty shell has one too.", "Energies are from the valence-band top, and states are counted down to −17 eV. A shell may have gaps between its marks, so its centre is a mean and needn't be a level. Weight in a distant band can pull a mark far out, and the centre too.", "The shares of the highest filled and the lowest empty state are means over any states that are degenerate with them. Those within 0.3 eV can differ, since a flatter band nearby can outweigh that state.", "The empty d shell of Cs isn't projected on, so the other atoms' shares take in part of that weight.", "These states are calculated without spin–orbit coupling, which would split Cs 5p, Se 4p and Te 5p.", "The remaining notes are on the crystal's structure and ground state.", "The gap in r²SCAN+rVV10 is typically 20 to 30% too narrow, by our tests."], "caution": "Some of these results are doubtful; see the notes after them.", "values": {"filled_shells": {"Cs 5p": {"electrons_per_atom": 6.0, "centre_eV": -8.01, "lower_mark_eV": -8.2, "upper_mark_eV": -7.8}, "Te 5s": {"electrons_per_atom": 1.9, "centre_eV": -9.93, "lower_mark_eV": -10.2, "upper_mark_eV": -8.9}, "Te 5p": {"electrons_per_atom": 5.3, "centre_eV": -1.33, "lower_mark_eV": -2.8, "upper_mark_eV": -0.4}, "Se 4p": {"electrons_per_atom": 5.5, "centre_eV": -0.93, "lower_mark_eV": -2.8, "upper_mark_eV": -0.1}}, "shares_within_0.3_eV_of_the_valence_band_top_percent": {"Se 4p": 67, "Te 5p": 29, "the rest": 4}, "shares_within_0.3_eV_of_the_conduction_band_bottom_percent": {"Te 5s": 10, "Te 5p": 3, "Se 4p": 1, "the rest": 86}, "shares_of_the_highest_filled_state_percent": {"Se 4p": 86, "Te 5p": 11, "the rest": 3}, "shares_of_the_lowest_empty_state_percent": {"Te 5s": 19, "Te 5p": 2, "the rest": 78}}, "structure": {"cell": {"a": 14.62, "b": 4.616, "c": 9.047, "beta": 121.39}, "sites": [["Cs", "4i", 0.4384, 0, 0.665], ["Mg", "4i", 0.187, 0, 0.0647], ["Te", "4i", 0.1933, 0, 0.7543], ["Se", "2a", 0, 0, 0]], "relaxed_in": "r²SCAN+rVV10", "starting_structure": "a calculated one from the Alexandria database"}, "ground_state": {"method": "r²SCAN+rVV10", "program": "our DFT code", "energy_above_hull_meV_per_atom": 18, "magnetic_order": "none"}, "notes_on_the_results": {"notes": ["The highest energy at which Cs 5p holds most of the states is −7.69 eV, and the next band begins 4.30 eV above that.", "The rest of the states lies in shells that aren't named, such as most elements' outer s, or in no orbital, as between the atoms. At the conduction-band bottom it is so large that the named shells are a poor description. Most metals' empty p shells aren't projected on, so their neighbours' counts and shares take in part of that weight."]}, "run_times": {"this_property": ["Our DFT code, r²SCAN+rVV10 single point with density of states (7 atoms, 6×6×6 k-mesh, 14×14×14 k-mesh for the density of states): 1.8 min on 16 vCPUs (Intel Xeon)."]}}